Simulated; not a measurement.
{"formula": "Tl2CuHgCl6", "space_group": "C2/m", "property": "refractive index and optical absorption", "method": {"name": "r²SCAN+rVV10 by independent particles, moved to HSE06's gap, without excitons, local fields, phonons or spin–orbit coupling", "program": "dft", "known_error": "We have no test on magnets, and in our tests on 54 other crystals with direct gaps over 1.2 eV, it missed the refractive index measured below the gap by 3% on average."}, "notes": ["The onsets share the error of HSE06's gap. In our tests on 44 magnetic insulators of 3d metals, HSE06 missed the measured gap, mostly an edge of absorption, by 0.7 eV on average, and was usually too wide.", "The remaining notes are on the crystal's structure and ground state.", "r²SCAN binds monovalent Cu in halides too weakly against divalent Cu and the metal, by 0.3 to 0.5 eV for each Cu atom in our tests against measurement. So it makes the real CuCl, CuBr and CuI unstable, and halides with less Cu too stable.", "Without a U, the gap in r²SCAN+rVV10 of a compound with moments on an open d shell can be several times too narrow.", "r²SCAN+rVV10 can choose the wrong magnetic order, or give one to a crystal that really has none."], "caution": "Some of these results are doubtful; see the notes after them.", "values": {"refractive_index_at_long_wavelengths": 2.06, "electronic_permittivity": 4.23, "refractive_index_at_589_nm": 2.2, "refractive_index_at_589_nm_by_polarisation": {"at 44° from a": 2.11, "along b": 2.2, "at 12° from c": 2.27}, "birefringence_at_long_wavelengths": 0.073, "birefringence_at_589_nm": 0.16, "abbe_number": null, "onset_of_direct_absorption_at_1_per_μm_eV": 2.44, "onset_above_band_gap_eV": 0.02, "onset_of_direct_absorption_at_10_per_μm_eV": 2.47, "direct_absorption_at_589_nm_per_μm": 0, "efficiency_of_an_ideal_solar_cell_0.5_μm_thick_by_direct_absorption_percent": 12.6}, "structure": {"cell": {"a": 11.743, "b": 6.907, "c": 7.618, "beta": 121.73}, "sites": [["Tl", "4i", 0.2713, 0, 0.7849], ["Cu", "2a", 0, 0, 0], ["Hg", "2d", 0, 0.5, 0.5], ["Cl", "4i", 0.2663, 0, 0.3483], ["Cl", "8j", 0.044, 0.2331, 0.8309]], "relaxed_in": "r²SCAN+rVV10", "starting_structure": "a calculated one from the Alexandria database"}, "ground_state": {"method": "r²SCAN+rVV10", "program": "dft", "energy_above_hull_meV_per_atom": 14, "magnetic_order": "antiferromagnetic"}, "notes_on_the_results": {"notes": ["Every transition is moved up by 1.35 eV, which makes the least direct gap 2.44 eV, as in HSE06. That is also its band gap, to within 0.02 eV.", "The transition across r²SCAN+rVV10's least direct gap is weak: its Kane energy 2|p|²/m is 0.17 eV, as a mean over polarisations. No transition at that point up to 3.0 eV higher has a mean Kane energy of 1 eV. But absorption is strong just above that gap, so the transition across the least direct gap doesn't describe the edge.", "The polarisations' onsets lie close together: their spread, from where one reaches 1 per μm to where all do, is 0.02 eV.", "Up to 9 eV, the mean ε₂, smoothed by 0.1 eV, has peaks of 1.2 at 2.5 eV, 1.5 at 3.8 eV, 2.2 at 5.3 eV and 6.7 at 8.1 eV.", "The mean index doesn't rise from 656 nm to 486, where it is 2.15 and 2.08, so it has no Abbe number.", "Sunlight (AM1.5G) offers 7.2 mA/cm² above the band gap of 2.42 eV, of which a film 500 nm thick on a mirror, with no reflection at its front, absorbs 6.5. With only the radiative loss of a perfect absorber with that gap, a film's efficiency would be 12.6%. That is as uncertain as the absorption near the edge.", "The shift exceeds the gap that it corrects, so the strength of the absorption near the edge is uncertain. Where that absorption is strong, the index is uncertain too, even at long wavelengths. In a magnet one shift for all transitions is crude, and those within an ion's own shell, which colour many such crystals, are missing. If p, d or f levels of Tl and Hg form a band edge, spin–orbit coupling mixes them, which can brighten a weak or forbidden transition, though not one that parity forbids."]}, "run_times": {"this_property": ["HSE06 single point with band energies (20 atoms, 15 k-points, bands at 9 k-points, spin-polarised): 81 s on 16 vCPUs (Intel Xeon).", "r²SCAN+rVV10 single point with independent-particle optics (20 atoms, 72 k-points, 36-point k-mesh for the optics, 202 bands, k·p interpolation between the k-points, spin-polarised): 3.2 min on 16 vCPUs (Intel Xeon).", "r²SCAN+rVV10 single point with independent-particle optics (20 atoms, 72 k-points, 1 k-point for the optics, 31 empty bands, spin-polarised): 52 s on 16 vCPUs (Intel Xeon).", "Together these used 86 vCPU-minutes."]}}